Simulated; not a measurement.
{"formula": "Sr2NiPt3Ge4", "space_group": "P-4m2", "property": "relaxed structure and formation energy", "method": {"name": "r²SCAN", "program": "our DFT code", "known_error": "On alloys and other crystals with few anions or none in our tests, it missed measured formation enthalpies by 0.05 eV per atom and volumes by 1.5% on average. Its competing phases and elements may have used any of our builds. Put on one zero, their energies agreed within 0.13 meV per atom in nine of ten, but about one magnetic run in fifty ended in another state."}, "notes": ["A learned potential took the relaxation's first steps, and DFT finished it. No distortion of lower symmetry was looked for, except any that an order of spins or orbitals brings, so the crystal may be unstable against one.", "The values with spin–orbit coupling rest on a further run, with no atom moved. All the others leave it out. In our tests on six compounds, our DFT code and VASP differed by 0.01 eV per atom on average in the coupling's effect on the formation energy.", "The hull is built from a list of measured and predicted phases of these elements, in the same method. Most of those were relaxed by a learned potential and then loosely by DFT, which in a few left the potential's cell as it was.", "In our tests the cohesive energies of 22 transition metals missed by 0.4 eV per atom on average, and a compound carries its elements' errors in proportion.", "The states at the Fermi level are averaged over about 0.1 eV.", "A label such as Pt1 counts that element's sites, in the structure's order.", "The formation energy is relative to fcc Sr (ferromagnetic in r²SCAN, unlike the real metal; the moments lower that metal by about 8 meV per Sr atom), ferromagnetic fcc Ni, fcc Pt and diamond Ge.", "Our list of phases has no other structure of this formula, so none was compared."], "values": {"formation_energy_eV_per_atom": -0.759, "energy_above_hull_meV_per_atom": 22, "cohesive_energy_eV_per_atom": 4.84, "band_gap_eV": 0.0, "states_at_fermi_level_per_eV_per_atom": 0.47, "unenhanced_sommerfeld_coefficient_mJ_per_K2_per_mol_of_atoms": 1.11, "density_g_per_cm3": 9.59, "volume_Å3_per_atom": 19.21, "magnetic_order": "none", "formation_energy_with_spin_orbit_eV_per_atom": -0.745, "band_gap_with_spin_orbit_eV": 0.0, "states_at_fermi_level_with_spin_orbit_per_eV_per_atom": 0.47, "dimensions_of_bonding": 3, "is_polar": false, "nearest_neighbours_Å": {"Ni–Ge": 2.49, "Pt–Ge": 2.49, "Sr–Ni": 3.33}, "neighbours": {"Sr": "2 Ni at 3.33 Å, 6 Pt at 3.33 Å and 8 Ge (4 at 3.34 and 4 at 3.36 Å) [1 more Ge at 3.71 Å]", "Ni": "4 Ge at 2.49 Å, 4 Pt at 3.09 Å and 4 Sr at 3.33 Å", "Pt1": "4 Ge at 2.49 Å, 4 Ni at 3.09 Å and 4 Sr at 3.33 Å", "Pt2": "5 Ge (4 at 2.53 and 1 at 2.57 Å) and 4 Sr at 3.33 Å", "Ge1 and Ge2": "4 Pt at 2.53 Å, 4 Ge at 3.09 Å and 4 Sr at 3.34 Å", "Ge3": "2 Ni at 2.49 Å, 3 Pt (2 at 2.49 and 1 at 2.57 Å) and 4 Sr at 3.36 Å [1 more Sr at 3.71 Å]"}, "shortest_distances_of_other_pairs_Å": {"Pt–Pt": 4.0}, "lowest_mixture_of_other_formulas": [{"formula": "SrPt2Ge2", "space_group": "P2_1/c", "share_of_atoms": 0.5, "formation_energy_eV_per_atom": -0.858, "structure_is_by_analogy": true}, {"formula": "SrPtGe", "space_group": "P2_13", "share_of_atoms": 0.3, "formation_energy_eV_per_atom": -0.996, "structure_is_from": "the Materials Project"}, {"formula": "NiGe", "space_group": "Pnma", "share_of_atoms": 0.2, "formation_energy_eV_per_atom": -0.263, "structure_is_from": "the Materials Project"}], "energy_above_that_mixture_meV_per_atom": 22}, "structure": {"cell": {"a": 4.37, "c": 10.062}, "sites": [["Sr", "2g", 0, 0.5, 0.2494], ["Ni", "1a", 0, 0, 0], ["Pt", "1b", 0.5, 0.5, 0], ["Pt", "2g", 0, 0.5, 0.6262], ["Ge", "1c", 0.5, 0.5, 0.5], ["Ge", "1d", 0, 0, 0.5], ["Ge", "2g", 0, 0.5, 0.8812]], "relaxed_in": "r²SCAN", "before_relaxation": {"source": "a calculated one from the Alexandria database", "space_group": "P-4m2", "cell": {"a": 4.396, "c": 10.219}, "sites": [["Sr", "2g", 0, 0.5, 0.2491], ["Ni", "1a", 0, 0, 0], ["Pt", "1b", 0.5, 0.5, 0], ["Pt", "2g", 0, 0.5, 0.6288], ["Ge", "1c", 0.5, 0.5, 0.5], ["Ge", "1d", 0, 0, 0.5], ["Ge", "2g", 0, 0.5, 0.8808]]}}, "notes_on_the_results": {"notes": ["No lower state came from starting with parallel or opposed spins."]}, "run_times": {"relaxation_and_ground_state": ["The learned potential PET-OMat, first guess at the structure, which DFT may not use (10 atoms): 13 s on 4 vCPUs (AMD EPYC).", "Our DFT code, r²SCAN single point, 9 runs (10 atoms): from 10 s (200 k-points, light settings) to 36 s (486 k-points) on 4 vCPUs (AMD EPYC), summing to 3.1 min.", "Our DFT code, r²SCAN single point, 3 runs (20 atoms, spin-polarised, light settings): from 21 s (100 k-points) to 35 s (128 k-points) on 16 vCPUs (AMD EPYC), summing to 77 s.", "Our DFT code, r²SCAN relaxation (10 atoms, 196 k-points, 5 steps): 32 s on 4 vCPUs (AMD EPYC).", "Our DFT code, r²SCAN relaxation (10 atoms, 486 k-points, 5 steps): 18 s on 16 vCPUs (AMD EPYC).", "Our DFT code, r²SCAN single point with band energies (10 atoms, 256 k-points, bands at 126 k-points): 16 s on 16 vCPUs (AMD EPYC).", "Our DFT code, r²SCAN single point with density of states (10 atoms, 147 k-points, 1,176-point k-mesh for the density of states): 20 s on 16 vCPUs (AMD EPYC).", "Our DFT code, r²SCAN+SOC single point with density of states (10 atoms, 147 k-points, 1,176-point k-mesh for the density of states): 50 s on 16 vCPUs (AMD EPYC).", "Together these used 64 vCPU-minutes."]}}